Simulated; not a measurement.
{"fragment": "C2H5", "formula": "C2H5", "face": "Ir(111)", "about": "Part of a network of reactions for the thermal atomic layer deposition of Ir on itself. The slab was cut from the crystal at rev-vdW-DF2's lattice (a = 3.859 Å), and is 11.1 Å thick, with its lowest 67% of atoms held. In rev-vdW-DF2's tests of this slab with Cl, CO and an adatom, a finer k-mesh than the energies' moved an energy of adsorption by up to 0.02 eV (1.0%), a wider cell (where the site was the same) by 0.05 eV (2.3%), and more held layers by 0.06 eV (2.9%), where the percentages are of those energies' mean size.", "method": "Plane-wave PAW DFT. rev-vdW-DF2 made the structures and vibrations, from starts that learned potentials proposed, and r²SCAN+rVV10, optB88-vdW and RPBE are single points on those structures. optB88-vdW is close kin to rev-vdW-DF2, so their agreement shows little, and RPBE has no dispersion, so it binds large fragments too weakly. A star marks what is adsorbed. Each fragment is alone in its cell on a clean face, where a film that grows is crowded and rough. Energies are electronic, with no zero-point energy unless they say so. The slab is Ir96, with its lowest 64 atoms held, in a cell of 1.03 nm² by 27.5 Å, with a dipole correction. Its k-mesh is 2×2 shifted for structures and 3×3 shifted for energies, which are extrapolated from a Gaussian smearing of 0.2 eV. Each energy had a search for lower electronic states. rev-vdW-DF2's also tested for a magnet, and the other methods have spin only where it found one. Free molecules and solids were relaxed in rev-vdW-DF2 too, in cells and meshes of their own, and each method has one cutoff for them and the slab. Atoms count as bonded within 1.22 times the sum of their covalent radii plus 0.1 Å, and hollows of different stacking aren't told apart. Wavenumbers are with the slab held still, so by the reduced mass the stretch of a bond to one of its atoms is too low, by up to about half where that atom is much the lighter.", "search": "The learned potential PET-MAD relaxed 40 starts, which were made by docking it at random sites. It then tried 16 changes to the lowest. Another learned potential relaxed 96 more starts. DFT relaxed 2 of the proposed structures.", "known_errors": ["Against 9 binding energies of H, O and small molecules on Ru, Rh and Ir, derived from measurements, the mean absolute error was 0.33 eV (29% of the mean size) in rev-vdW-DF2, 0.49 (43%) in r²SCAN+rVV10, 0.33 (29%) in optB88-vdW and 0.29 (25%) in RPBE. In rev-vdW-DF2, all of them were too strong. RPBE's error is mostly that of NH₃ and two alkanes, which it binds too weakly or not at all. In rev-vdW-DF2, 7 differences between them of over 0.2 eV (0.61 on average) were 25% off, and 100% had the right sign. So rev-vdW-DF2 missed our pass mark (0.2 eV and 25%, with differences under 50% off and 85% right in sign). Trends between faces are barely tested. No measured case had a halogen, a precursor or a large ligand, or was on Mo or a compound.", "A random 75 early fragments were searched again, about three times as hard and from another seed. In rev-vdW-DF2 that found a state over 0.1 eV lower (3% of a mean formation energy) in 6 of them, by at most 0.8 eV. The larger ones among them had had about 50 to 65 starts on PET-MAD, where later ones have 112."], "formation_energy_eV": {"reaction": "2 CH4(g) → C2H5* + 1.5 H2(g)", "rev-vdW-DF2": 0.78, "r²SCAN+rVV10": 0.78, "optB88-vdW": 0.75, "RPBE": 1.58, "range": "0.83 eV, 85% of their mean size (0.03 eV without RPBE)", "signs": "agree"}, "in_rev-vdW-DF2": {"bonded": "C to 1 Ir", "bonds_to_the_slab_Å": {"C1–Ir(s)": [2.14]}, "own_bonds_Å": {"C1–H2": 1.1, "C1–H3": 1.1, "C1–C4": 1.52, "C4–H5": 1.1, "C4–H6": 1.11, "C4–H7": 1.1}, "bader_charge_e": -0.06, "bader_charges_e": {"C1": -0.1, "H2": 0.01, "H3": 0.01, "C4": 0.03, "H5": -0.01, "H6": 0.01, "H7": -0.01}, "work_function_eV": {"clean": 5.75, "with_it": 5.36}, "d_band_centre_of_the_bonded_atoms_when_clean_eV": -2.13, "largest_move_of_a_slab_atom_Å": 0.14, "wavenumbers_cm-1": "62 90 113 237 283 451 646 887 923 999 1130 1193 1341 1389 1401 1411 2875 2927 2931 2945 2985", "structure_Å": "C1 0.00 0.00 2.27; H2 -0.95 0.47 2.56; H3 -0.06 -1.06 2.55; C4 1.18 0.68 2.95; H5 1.24 1.75 2.69; H6 1.07 0.61 4.05; H7 2.14 0.21 2.67; Ir(s) 0.01 0.03 0.14"}, "run_times": ["a search for a fragment's poses with the learned potential PET-MAD (103 atoms): 162 s on 16 vCPUs (AMD EPYC).", "relaxations with a learned potential, and not DFT (103 atoms): 9 s on one shared H100.", "rev-vdW-DF2 relaxation of a slab, 3 runs (96 to 103 atoms): 58 to 152 s each on 16 vCPUs (AMD EPYC).", "rev-vdW-DF2 single point on a slab, with a search for lower electronic states, 3 runs (96 to 103 atoms): 30 to 457 s each on 16 vCPUs (AMD EPYC).", "r²SCAN+rVV10 single point on a slab, with a search for lower electronic states, 2 runs (96 to 103 atoms): 206 to 284 s each on 16 vCPUs (AMD EPYC).", "optB88-vdW single point on a slab, with a search for lower electronic states, 2 runs (96 to 103 atoms): 52 to 60 s each on 16 vCPUs (AMD EPYC).", "RPBE single point on a slab, with a search for lower electronic states, 2 runs (96 to 103 atoms): 39 to 58 s each on 16 vCPUs (AMD EPYC).", "rev-vdW-DF2 force constants of an adsorbate by finite differences in the DFT code, 2 runs (103 atoms): 368 to 533 s each on 16 vCPUs (AMD EPYC)."]}